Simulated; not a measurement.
{"formula": "Cs2B12H12", "space_group": "Fm-3", "property": "large polarons", "method": {"name": "r²SCAN, by Fröhlich's model and Feynman's solution of it, from the band masses, the Born charges and the vibrations at Γ", "program": "dft", "known_error": "In our tests on six simple semiconductors and halides, the electrons' coupling lay within 20% of the value that follows from measurements in five (listed by Devreese, arXiv:cond-mat/0004497) and was half of it in CuCl (whose measured phonon we took from memory), and holes, edges of d or f bands and compounds of Pb, Bi or Po weren't tested."}, "notes": ["Masses are in electron masses, at the polar phonons' energy from each band edge, and α is the Fröhlich coupling. The model leaves out short-range forces, which can trap a carrier whatever its α.", "Here k is in the reciprocal vectors of the cell that is given.", "The remaining notes are on the crystal's structure and ground state.", "The gap in r²SCAN is typically 20 to 30% too narrow, by our tests."], "structure": {"cell": {"a": 11.272}, "sites": [["Cs", "8c", 0.25, 0.25, 0.25], ["B", "48h", 0, 0.0787, 0.1275], ["H", "48h", 0, 0.1338, 0.2184]], "relaxed_in": "r²SCAN", "starting_structure": "a measured one from the Crystallography Open Database"}, "values": {"electron_frohlich_coupling": 3.24, "electron_polaron_binding_meV": 56, "electron_polaron_mass_m_e": 1.1, "hole_frohlich_coupling": null, "hole_polaron_binding_meV": null, "hole_polaron_mass_m_e": null, "mean_longitudinal_polar_phonon_meV": 17}, "ground_state": {"method": "r²SCAN", "program": "dft", "energy_above_hull_meV_per_atom": 0, "magnetic_order": "none"}, "notes_on_the_results": {"notes": ["ε∞ is 2.44 and ε₀ is 3.75, and 1/ε∞ − 1/ε₀, as a mean over directions, is 0.143. The longitudinal polar modes that screen most lie at about 14 meV.", "Electrons, at Γ: the conductivity mass is 0.55, and α uses ⟨√m⟩² = 0.55. Summed over the polar modes, α is 3.24, and with a mean phonon of 17 meV the length √(ħ/2mω) is 20.3 Å. The polaron is bound by 56.5 meV, and its mass is 1.1.", "Holes, at a point near k = (0.33, 0.22, 0): the conductivity mass is 11, and α uses ⟨√m⟩² = 52, over 3 bands. Summed over the polar modes, α is 31.40, and with a mean phonon of 17 meV the length √(ħ/2mω) is 2.1 Å. The polaron is bound by 1790 meV, and its mass is 160000. The bands' mixing, which is left out, would make the polaron heavier. By direction and band, the masses run from about 4.8 to 320 or more, so one mass stands for them only roughly. The polaron's binding and mass are unsure, since so strongly coupled a carrier may well trap itself and hop, which a large polaron's model doesn't describe. None of these numbers for the holes counts as a value, since in some directions their band turns back short of the energy at which its mass is fitted, which can make the conductivity mass several times too light, and since in r²SCAN another valley at a point near k = (1, 0.39, 0), or a flat stretch of the band, lies within 0.05 eV of their edge, and the model leaves that out."]}, "run_times": {"this_property": ["r²SCAN DFPT Γ-point phonons, permittivity and Born charges with their ground state (26 atoms, 3×3×3 k-mesh, further k-points of its own for the field's response): 24 s on 16 vCPUs (Intel Xeon).", "r²SCAN single point with band energies, 2 runs (26 atoms, 3×3×3 k-mesh): 15 s (bands at 56 k-points) and 16 s (bands at 197 k-points) on 16 vCPUs (Intel Xeon).", "r²SCAN single point with band energies, 3 runs (26 atoms, 3×3×3 k-mesh): from 10 s (bands at 1 k-point) to 14 s (bands at 10 k-points) on 4 vCPUs (Intel Xeon), summing to 37 s.", "Together these used 17 vCPU-minutes."]}}